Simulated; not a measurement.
{"formula": "KTaO3", "space_group": "Pm-3m", "property": "the electronic and static permittivities, Born charges and optical vibrations at Γ", "method": {"name": "the dielectric response, starting from the crystal as relaxed in PBE0", "program": "our DFT code", "run_in": "PBE0", "as_run": ["Our DFT code calculated the response to a field and the vibrations at Γ by perturbation theory in PBE0, for the relaxed crystal."], "by_quantity": ["birefringence: PBE0, of the electrons alone, at long wavelengths; in size", "refractive index: PBE0, of the electrons alone, at long wavelengths"], "in_general": "Perturbation theory gives the electronic permittivity and, except in most magnets, the Born charges. Where it can't take the ground state's functional, another stands in. Harmonic vibrations give the ions' part. Against measurements, r²SCAN's electronic permittivity was typically 5% off (HSE06's 2%), at worst 31% high or 66% low, and the top frequency 3%. Across 120 crystals, r²SCAN's static permittivity was typically 4% off below 20, and 21% above. Our DFT code gives the electrons' response and force constants. A repeat uses VASP. Our own scripts take slopes where runs give only forces or Berry phases, impose symmetry and sum rules, find the modes, and apply Gonze and Lee's formulas."}, "notes": ["Our DFT code calculated the response to a field and the vibrations at Γ by perturbation theory in PBE0, for the relaxed crystal."], "caution": "Some of these results are doubtful; see the notes after them.", "structure": {"cell": {"a": 3.986}, "sites": [["K", "1a", 0, 0, 0], ["Ta", "1b", 0.5, 0.5, 0.5], ["O", "3c", 0, 0.5, 0.5]], "relaxed_in": "PBE0", "starting_structure": "a measured one from the Crystallography Open Database"}, "values": {"electronic_permittivity": 4.48, "static_permittivity": null, "refractive_index": 2.117, "birefringence": 0, "lowest_optical_vibration_at_Γ_in_cm⁻¹": -66, "highest_vibration_at_Γ_without_the_longitudinal_shift_in_cm⁻¹": 529, "highest_vibration_at_Γ_with_the_longitudinal_shift_in_cm⁻¹": 808}, "notes_on_the_results": {"notes": ["Electronic permittivity ε∞, with the ions held: 4.48. Well below the gap and above the vibrations, the mean gives a refractive index of 2.117.", "Born charges in e, as means over directions: K +1.14, Ta +8.36, O −3.17 (principal values −6.24, −1.63 and −1.63).", "The static permittivity is too unsure to count as a result. A vibration at Γ is imaginary, at 66i cm⁻¹, so in PBE0 the crystal would distort, unless zero-point motion or heat holds it. The ions' response holds only at a minimum. Moving the atoms along the vibration at 66i cm⁻¹ would lower the space group to P4mm, R3m or Amm2, or further, depending on how its components are combined. From the electrons and the real vibrations alone, the static permittivity would be 11.2.", "Optical vibrations at Γ, without the longitudinal shift, in cm⁻¹: 66i* (×3), 189* (×3), 276 (×3), 529* (×3). Those marked * are infrared-active. The lowest one's kinetic energy is 71% O and 26% Ta, and the highest one's 100% O. With the field that a long polar wave brings, the highest frequency in any direction is 808 cm⁻¹, and that vibration's kinetic energy is 92% O."], "on_the_method": {"caveats": ["The static permittivity is too unsure to count as a result. A vibration at Γ is imaginary, at 66i cm⁻¹, so in PBE0 the crystal would distort, unless zero-point motion or heat holds it."]}}, "run_times": {"this_calculation": ["Our DFT code, PBE0 DFPT Γ-point phonons with their ground state (5 atoms, 128 k-points): 3.1 min on 16 vCPUs (Intel Xeon).", "Our DFT code, PBE0 single point (5 atoms, 54 k-points): 11 s on 16 vCPUs (AMD EPYC).", "Our DFT code, PBE0 DFPT permittivity and Born charges with their ground state, 2 runs (5 atoms): 20 s (54 k-points) and 40 s (128 k-points) on 16 vCPUs (Intel Xeon).", "Together these used 68 vCPU-minutes."]}}